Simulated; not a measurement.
{"formula": "LaCrO4", "space_group": "P2_1/c", "property": "band gap", "method": {"name": "HSE06, without phonons or spin–orbit coupling", "program": "dft", "known_error": "In our tests on 44 magnetic insulators of 3d metals, HSE06 missed the measured gap, mostly an edge of absorption, by 0.7 eV on average, and was usually too wide."}, "notes": ["The least direct gap is taken within one spin.", "HSE06's band edges were sought on its k-mesh, at points where the ground state's bands lie at or near their edges, and where its own levels pointed to a narrower gap. So a place that symmetry doesn't fix is usually taken from those bands, and is only rough.", "HSE06 can hold up moments and open a false gap in a compound that is really a metal, as many with one d electron or a mixed valence are.", "Coordinates of k are in the reciprocal axes of the conventional cell.", "The remaining notes are on the crystal's structure and ground state.", "r²SCAN+U can choose the wrong magnetic order, or give one to a crystal that really has none."], "caution": "The crystal's structure or ground state is in some doubt; see the notes after the results.", "structure": {"cell": {"a": 6.687, "b": 7.224, "c": 8.348, "beta": 125.25}, "sites": [["La", "4e", 0.1793, 0.1566, 0.2819], ["Cr", "4e", 0.3101, 0.6659, 0.1962], ["O", "4e", 0.1005, 0.661, 0.6081], ["O", "4e", 0.181, 0.0004, 0.7543], ["O", "4e", 0.342, 0.6146, 0.0143], ["O", "4e", 0.3949, 0.2104, 0.1212]], "relaxed_in": "r²SCAN+U (U = 1 eV on Cr)", "starting_structure": "a calculated one from the Materials Project"}, "values": {"band_gap_eV": 2.3, "gap_type": "indirect", "valence_top_at": "near k = (0.44, 0.39, −0.3)", "conduction_bottom_at": "near k = (0.07, 0.37, 0.06)", "least_direct_gap_eV": 2.4, "least_direct_gap_at": "near k = (0, 0.33, 0)", "sizes_of_the_largest_moments_within_atomic_spheres_μB": {"Cr": 0.77}}, "ground_state": {"method": "r²SCAN+U", "program": "dft", "energy_above_hull_meV_per_atom": 0, "band_gap_eV": 0.56, "magnetic_order": "ferromagnetic", "kind_of_order_is_decided_in_this_method": false}, "notes_on_the_results": {"notes": ["Both edges belong to the majority spin.", "The remaining notes are on the crystal's structure and ground state.", "The magnetic order is undecided, since the lowest states are too close to rank with confidence."]}, "run_times": {"this_property": ["HSE06 single point with band energies (24 atoms, 3×3×3 k-mesh, bands at 2 k-points, spin-polarised): 68 s on 16 vCPUs (AMD EPYC)."]}}